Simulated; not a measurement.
{"material": "amorphous Lu₀.₇Zr₀.₃O₁.₆₅ on 4H-SiC", "family": "amorphous insulators on GaN and silicon carbide", "design": {"channel": "4H-SiC", "host": "Lu", "guest": "Zr", "share": 0.3, "nitrogen": 0}, "what": "one periodic stack of amorphous Lu₀.₇Zr₀.₃O₁.₆₅ and 4H-SiC(0001), with two interfaces", "formula": "Lu24Zr10C120H24O68Si120", "method": "Quenched from the melt with the learned potential PET-MAD, and partly relaxed in r²SCAN with the channel's inner planes held. The barriers use this stack's line-up, HSE06 edges for the channel, and dielectric-dependent PBE0 edges for the vibrating glass. The channel is two mirrored halves, whose backs are capped with hydrogen and face each other across a gap.", "check_against_measurements": {"summary": "Barriers for holes were compared with 18 photoemission values from three groups, mostly of simple oxides on GaN. A change of insulator within one group's values was 0.63 eV off, against 1.03 eV for predicting no change, but among the metal oxides alone it was hardly better than predicting no change. Barriers for electrons failed the same check (1.6 eV off, no better than no change), and oxynitrides, the interface's own dipole and the other properties are unchecked.", "properties": {"barrier for holes": {"bar": "missed, with an error in a change of 0.63 eV, where 0.5 was allowed and predicting no change gives 1.03", "least_change_taken_as_resolved": "0.65 eV"}}, "failed": {"barrier for electrons": "an error in a change of 1.63 eV, against a bar of 0.50 and 1.60 for predicting no change"}}, "known_limit": "Against 12 measured cases on GaN and SiC, ten of this method's conduction edges were within about 0.8 eV, as often high as low. MgO's was about 3 eV too low, and that of an oxide of Al and Ti 1.5 eV too high. So a change in the barrier for electrons between insulators was no better than predicting none.", "caveats": ["By our own rule, a cell is partly crystallised if its cations' strongest Bragg peak is over half a perfect crystal's. Glassy ones have 0.15 to 0.4 of it, and some lie between.", "The hybrid's gaps of these glasses can miss those of real films by about 2 eV either way. Silica's is 9.9 eV against a measured 8.9 (Afanas'ev and Stesmans, 2000), and MgO's barriers on GaN are 2.3 eV for holes and 0.1 for electrons, against a measured 1.2 and 2.8 (Supardan and colleagues, 2019)."], "quench_ps": 13.8, "partly_crystallised": false, "strongest_bragg_peak_of_the_cations": 0.308, "barriers_ev": {"electrons": 0.3, "holes": 2.386}, "r2scan_gap_at_one_k_point_ev": 2.439, "largest_force_left_ev_angstrom": 0.122, "structure_from_learned_potential": {"lattice_angstrom": [[9.228, 5.328, 0.0], [-9.228, 5.328, 0.0], [0.0, 0.0, 44.164]], "sites_fractional": [["Si", 0.0024, 0.5028, 0.6219], ["Si", 0.1652, 0.8334, 0.6217], ["Si", 0.9982, 0.9996, 0.6218], ["Si", 0.1677, 0.3381, 0.6181], ["Si", 0.3353, 0.6679, 0.6203], ["Si", 0.335, 0.169, 0.6203], ["Si", 0.5013, 0.5032, 0.6198], ["Si", 0.6691, 0.8397, 0.62], ["Si", 0.501, 0.9988, 0.6204], ["Si", 0.6664, 0.3268, 0.6203], ["Si", 0.8309, 0.6635, 0.6221], ["Si", 0.8379, 0.1697, 0.6213], ["C", 0.1682, 0.6687, 0.607], ["C", 0.3331, 0.0003, 0.6071], ["C", 0.1669, 0.1678, 0.6066], ["C", 0.3355, 0.5028, 0.6054], ["C", 0.4994, 0.8331, 0.6058], ["C", 0.5015, 0.3348, 0.6064], ["C", 0.6689, 0.6699, 0.6067], ["C", 0.8361, 0.0031, 0.6061], ["C", 0.6679, 0.1634, 0.606], ["C", 0.8337, 0.4988, 0.6073], ["C", 0.998, 0.8315, 0.6076], ["C", 0.0006, 0.3371, 0.6061], ["Si", 0.1668, 0.6671, 0.5639], ["Si", 0.3331, 0.9998, 0.5639], ["Si", 0.1664, 0.1665, 0.5636], ["Si", 0.3339, 0.5008, 0.563], ["Si", 0.4997, 0.8333, 0.5634], ["Si", 0.5002, 0.3335, 0.5636], ["Si", 0.6676, 0.6674, 0.5637], ["Si", 0.8339, 0.0007, 0.5636], ["Si", 0.6669, 0.1658, 0.5635], ["Si", 0.8336, 0.4999, 0.5641], ["Si", 0.9992, 0.8327, 0.5642], ["Si", 0.9994, 0.334, 0.5635], ["C", 0.1667, 0.5, 0.5494], ["C", 0.3333, 0.8333, 0.5494], ["C", 0.1667, 1.0, 0.5494], ["C", 0.3333, 0.3333, 0.5494], ["C", 0.5, 0.6667, 0.5494], ["C", 0.5, 0.1667, 0.5494], ["C", 0.6667, 0.5, 0.5494], ["C", 0.8333, 0.8333, 0.5494], ["C", 0.6667, 1.0, 0.5494], ["C", 0.8333, 0.3333, 0.5494], ["C", 0.0, 0.6667, 0.5494], ["C", 0.0, 0.1667, 0.5494], ["Si", 0.1667, 0.5, 0.5065], ["Si", 0.3333, 0.8333, 0.5065], ["Si", 0.1667, 1.0, 0.5065], ["Si", 0.3333, 0.3333, 0.5065], ["Si", 0.5, 0.6667, 0.5065], ["Si", 0.5, 0.1667, 0.5065], ["Si", 0.6667, 0.5, 0.5065], ["Si", 0.8333, 0.8333, 0.5065], ["Si", 0.6667, 1.0, 0.5065], ["Si", 0.8333, 0.3333, 0.5065], ["Si", 0.0, 0.6667, 0.5065], ["Si", 0.0, 0.1667, 0.5065], ["C", 0.1667, 0.6667, 0.4922], ["C", 0.3333, 0.0, 0.4922], ["C", 0.1667, 0.1667, 0.4922], ["C", 0.3333, 0.5, 0.4922], ["C", 0.5, 0.8333, 0.4922], ["C", 0.5, 0.3333, 0.4922], ["C", 0.6667, 0.6667, 0.4922], ["C", 0.8333, 0.0, 0.4922], ["C", 0.6667, 0.1667, 0.4922], ["C", 0.8333, 0.5, 0.4922], ["C", 0.0, 0.8333, 0.4922], ["C", 0.0, 0.3333, 0.4922], ["Si", 0.1667, 0.6667, 0.4495], ["Si", 0.3333, 0.0, 0.4495], ["Si", 0.1667, 0.1667, 0.4495], ["Si", 0.3333, 0.5, 0.4495], ["Si", 0.5, 0.8333, 0.4495], ["Si", 0.5, 0.3333, 0.4495], ["Si", 0.6667, 0.6667, 0.4495], ["Si", 0.8333, 0.0, 0.4495], ["Si", 0.6667, 0.1667, 0.4495], ["Si", 0.8333, 0.5, 0.4495], ["Si", 0.0, 0.8333, 0.4495], ["Si", 0.0, 0.3333, 0.4495], ["C", 1.0, 0.5, 0.4353], ["C", 0.1667, 0.8333, 0.4353], ["C", 0.0, 0.0, 0.4353], ["C", 0.1667, 0.3333, 0.4353], ["C", 0.3333, 0.6667, 0.4353], ["C", 0.3333, 0.1667, 0.4353], ["C", 0.5, 0.5, 0.4353], ["C", 0.6667, 0.8333, 0.4353], ["C", 0.5, 1.0, 0.4353], ["C", 0.6667, 0.3333, 0.4353], ["C", 0.8333, 0.6667, 0.4353], ["C", 0.8333, 0.1667, 0.4353], ["Si", 1.0, 0.5, 0.3925], ["Si", 0.1667, 0.8333, 0.3925], ["Si", 0.0, 0.0, 0.3925], ["Si", 0.1667, 0.3333, 0.3925], ["Si", 0.3333, 0.6667, 0.3925], ["Si", 0.3333, 0.1667, 0.3925], ["Si", 0.5, 0.5, 0.3925], ["Si", 0.6667, 0.8333, 0.3925], ["Si", 0.5, 1.0, 0.3925], ["Si", 0.6667, 0.3333, 0.3925], ["Si", 0.8333, 0.6667, 0.3925], ["Si", 0.8333, 0.1667, 0.3925], ["C", 0.1667, 0.6667, 0.3782], ["C", 0.3333, 0.0, 0.3782], ["C", 0.1667, 0.1667, 0.3782], ["C", 0.3333, 0.5, 0.3782], ["C", 0.5, 0.8333, 0.3782], ["C", 0.5, 0.3333, 0.3782], ["C", 0.6667, 0.6667, 0.3782], ["C", 0.8333, 0.0, 0.3782], ["C", 0.6667, 0.1667, 0.3782], ["C", 0.8333, 0.5, 0.3782], ["C", 0.0, 0.8333, 0.3782], ["C", 0.0, 0.3333, 0.3782], ["H", 0.1667, 0.6667, 0.354], ["H", 0.3333, 0.0, 0.354], ["H", 0.1667, 0.1667, 0.354], ["H", 0.3333, 0.5, 0.354], ["H", 0.5, 0.8333, 0.354], ["H", 0.5, 0.3333, 0.354], ["H", 0.6667, 0.6667, 0.354], ["H", 0.8333, 0.0, 0.354], ["H", 0.6667, 0.1667, 0.354], ["H", 0.8333, 0.5, 0.354], ["H", 0.0, 0.8333, 0.354], ["H", 0.0, 0.3333, 0.354], ["Si", 0.0064, 0.5046, 0.002], ["Si", 0.1718, 0.8369, 0.999], ["Si", 0.9954, 0.0016, 0.9987], ["Si", 0.1613, 0.3311, 0.9995], ["Si", 0.3358, 0.6686, 0.9996], ["Si", 0.3286, 0.1675, 0.9993], ["Si", 0.4999, 0.4989, 0.9991], ["Si", 0.6657, 0.8336, 0.9983], ["Si", 0.5004, 0.007, 0.9999], ["Si", 0.6639, 0.3331, 0.0024], ["Si", 0.8323, 0.6634, 0.9992], ["Si", 0.8294, 0.1721, 0.0003], ["C", 0.172, 0.6719, 0.0145], ["C", 0.3326, 0.0026, 0.0143], ["C", 0.1618, 0.166, 0.0136], ["C", 0.3317, 0.4993, 0.013], ["C", 0.5006, 0.8364, 0.0129], ["C", 0.4966, 0.3336, 0.0147], ["C", 0.6668, 0.6672, 0.0133], ["C", 0.8302, 0.0015, 0.0131], ["C", 0.6644, 0.1678, 0.0157], ["C", 0.8352, 0.5006, 0.0146], ["C", 0.0004, 0.8345, 0.0122], ["C", 0.9997, 0.3349, 0.015], ["Si", 0.1682, 0.6681, 0.0572], ["Si", 0.3331, 0.0004, 0.0569], ["Si", 0.1655, 0.1664, 0.0567], ["Si", 0.333, 0.4997, 0.0565], ["Si", 0.5002, 0.8339, 0.0565], ["Si", 0.499, 0.3333, 0.0571], ["Si", 0.6668, 0.6669, 0.0565], ["Si", 0.8327, 1.0, 0.0565], ["Si", 0.6661, 0.1664, 0.0577], ["Si", 0.8337, 0.5003, 0.0573], ["Si", 0.0002, 0.8339, 0.0562], ["Si", 0.0, 0.3333, 0.0574], ["C", 0.1667, 0.5, 0.0711], ["C", 0.3333, 0.8333, 0.0711], ["C", 0.1667, 1.0, 0.0711], ["C", 0.3333, 0.3333, 0.0711], ["C", 0.5, 0.6667, 0.0711], ["C", 0.5, 0.1667, 0.0711], ["C", 0.6667, 0.5, 0.0711], ["C", 0.8333, 0.8333, 0.0711], ["C", 0.6667, 1.0, 0.0711], ["C", 0.8333, 0.3333, 0.0711], ["C", 0.0, 0.6667, 0.0711], ["C", 0.0, 0.1667, 0.0711], ["Si", 0.1667, 0.5, 0.114], ["Si", 0.3333, 0.8333, 0.114], ["Si", 0.1667, 1.0, 0.114], ["Si", 0.3333, 0.3333, 0.114], ["Si", 0.5, 0.6667, 0.114], ["Si", 0.5, 0.1667, 0.114], ["Si", 0.6667, 0.5, 0.114], ["Si", 0.8333, 0.8333, 0.114], ["Si", 0.6667, 1.0, 0.114], ["Si", 0.8333, 0.3333, 0.114], ["Si", 0.0, 0.6667, 0.114], ["Si", 0.0, 0.1667, 0.114], ["C", 0.1667, 0.6667, 0.1283], ["C", 0.3333, 0.0, 0.1283], ["C", 0.1667, 0.1667, 0.1283], ["C", 0.3333, 0.5, 0.1283], ["C", 0.5, 0.8333, 0.1283], ["C", 0.5, 0.3333, 0.1283], ["C", 0.6667, 0.6667, 0.1283], ["C", 0.8333, 0.0, 0.1283], ["C", 0.6667, 0.1667, 0.1283], ["C", 0.8333, 0.5, 0.1283], ["C", 0.0, 0.8333, 0.1283], ["C", 0.0, 0.3333, 0.1283], ["Si", 0.1667, 0.6667, 0.171], ["Si", 0.3333, 0.0, 0.171], ["Si", 0.1667, 0.1667, 0.171], ["Si", 0.3333, 0.5, 0.171], ["Si", 0.5, 0.8333, 0.171], ["Si", 0.5, 0.3333, 0.171], ["Si", 0.6667, 0.6667, 0.171], ["Si", 0.8333, 0.0, 0.171], ["Si", 0.6667, 0.1667, 0.171], ["Si", 0.8333, 0.5, 0.171], ["Si", 0.0, 0.8333, 0.171], ["Si", 0.0, 0.3333, 0.171], ["C", 1.0, 0.5, 0.1852], ["C", 0.1667, 0.8333, 0.1852], ["C", 0.0, 0.0, 0.1852], ["C", 0.1667, 0.3333, 0.1852], ["C", 0.3333, 0.6667, 0.1852], ["C", 0.3333, 0.1667, 0.1852], ["C", 0.5, 0.5, 0.1852], ["C", 0.6667, 0.8333, 0.1852], ["C", 0.5, 1.0, 0.1852], ["C", 0.6667, 0.3333, 0.1852], ["C", 0.8333, 0.6667, 0.1852], ["C", 0.8333, 0.1667, 0.1852], ["Si", 1.0, 0.5, 0.228], ["Si", 0.1667, 0.8333, 0.228], ["Si", 0.0, 0.0, 0.228], ["Si", 0.1667, 0.3333, 0.228], ["Si", 0.3333, 0.6667, 0.228], ["Si", 0.3333, 0.1667, 0.228], ["Si", 0.5, 0.5, 0.228], ["Si", 0.6667, 0.8333, 0.228], ["Si", 0.5, 1.0, 0.228], ["Si", 0.6667, 0.3333, 0.228], ["Si", 0.8333, 0.6667, 0.228], ["Si", 0.8333, 0.1667, 0.228], ["C", 0.1667, 0.6667, 0.2423], ["C", 0.3333, 0.0, 0.2423], ["C", 0.1667, 0.1667, 0.2423], ["C", 0.3333, 0.5, 0.2423], ["C", 0.5, 0.8333, 0.2423], ["C", 0.5, 0.3333, 0.2423], ["C", 0.6667, 0.6667, 0.2423], ["C", 0.8333, 0.0, 0.2423], ["C", 0.6667, 0.1667, 0.2423], ["C", 0.8333, 0.5, 0.2423], ["C", 0.0, 0.8333, 0.2423], ["C", 0.0, 0.3333, 0.2423], ["H", 0.1667, 0.6667, 0.2666], ["H", 0.3333, 0.0, 0.2666], ["H", 0.1667, 0.1667, 0.2666], ["H", 0.3333, 0.5, 0.2666], ["H", 0.5, 0.8333, 0.2666], ["H", 0.5, 0.3333, 0.2666], ["H", 0.6667, 0.6667, 0.2666], ["H", 0.8333, 0.0, 0.2666], ["H", 0.6667, 0.1667, 0.2666], ["H", 0.8333, 0.5, 0.2666], ["H", 0.0, 0.8333, 0.2666], ["H", 0.0, 0.3333, 0.2666], ["O", 0.8209, 0.6434, 0.6599], ["O", 0.303, 0.783, 0.8446], ["O", 0.3373, 0.6583, 0.6582], ["Lu", 0.872, 0.4588, 0.8106], ["Zr", 0.5446, 0.6563, 0.9308], ["O", 0.3693, 0.0891, 0.7719], ["O", 0.6692, 0.8698, 0.716], ["O", 0.9733, 0.377, 0.9147], ["O", 0.3386, 0.666, 0.9611], ["O", 0.1585, 0.9354, 0.8348], ["O", 0.606, 0.9505, 0.8333], ["O", 0.6825, 0.6812, 0.8978], ["O", 0.5049, 0.7962, 0.9015], ["Lu", 0.4064, 0.2736, 0.8002], ["O", 0.1901, 0.3513, 0.714], ["O", 0.1431, 0.3272, 0.9619], ["O", 0.3442, 0.6304, 0.7196], ["O", 0.2678, 0.2791, 0.8334], ["Lu", 0.3771, 0.8618, 0.9302], ["Lu", 0.0978, 0.0815, 0.8601], ["O", 0.4672, 0.1357, 0.8288], ["Zr", 0.1779, 0.5032, 0.687], ["Zr", 0.5656, 0.0998, 0.7591], ["O", 0.8458, 0.1761, 0.6579], ["O", 0.7817, 0.3368, 0.8511], ["Lu", 0.9309, 0.1376, 0.9315], ["O", 0.0673, 0.2033, 0.8931], ["O", 0.2361, 0.0948, 0.7158], ["Lu", 0.1087, 0.7662, 0.8726], ["Zr", 0.3631, 0.4668, 0.7467], ["O", 0.2376, 0.2985, 0.7741], ["Lu", 0.1619, 0.1803, 0.682], ["Lu", 0.952, 0.292, 0.8693], ["Lu", 0.528, 0.6933, 0.6879], ["O", 0.3417, 0.5148, 0.9081], ["O", 0.5406, 0.5341, 0.7169], ["O", 0.8827, 0.8974, 0.8469], ["O", 0.1584, 0.8109, 0.7825], ["O", 0.0015, 0.0054, 0.6584], ["O", 0.1018, 0.9362, 0.8957], ["O", 0.1617, 0.8321, 0.6592], ["Zr", 0.3379, 0.635, 0.8707], ["O", 0.2066, 0.8293, 0.7212], ["O", 0.4994, 0.0233, 0.9629], ["Lu", 0.9948, 0.6897, 0.6942], ["O", 0.7012, 0.7954, 0.7796], ["O", 0.8371, 0.6503, 0.9622], ["O", 0.0204, 0.5178, 0.6594], ["Lu", 0.6849, 0.0448, 0.6879], ["O", 0.66, 0.3315, 0.9657], ["Lu", 0.6019, 0.1282, 0.8656], ["Zr", 0.5344, 0.7772, 0.804], ["O", 0.5062, 0.5139, 0.6569], ["O", 0.1583, 0.4781, 0.8487], ["O", 0.6561, 0.358, 0.9041], ["Zr", 0.1685, 0.4903, 0.9342], ["O", 0.4414, 0.0413, 0.9009], ["O", 0.9294, 0.6382, 0.8429], ["O", 0.2107, 0.6744, 0.9031], ["O", 0.3322, 0.1682, 0.6579], ["O", 0.983, 0.9994, 0.9608], ["Lu", 0.2203, 0.6785, 0.7549], ["O", 0.6559, 0.8219, 0.9608], ["O", 0.0297, 0.5192, 0.9651], ["O", 0.7929, 0.4994, 0.7194], ["O", 0.5096, 0.6696, 0.8433], ["O", 0.9294, 0.6381, 0.9055], ["O", 0.4992, 0.9924, 0.6578], ["Lu", 0.8397, 0.4565, 0.9375], ["O", 0.825, 0.1884, 0.9642], ["O", 0.8456, 0.6097, 0.786], ["O", 0.7922, 0.1425, 0.7384], ["Lu", 0.722, 0.6116, 0.7509], ["O", 0.4575, 0.8938, 0.7787], ["Zr", 0.326, 0.9348, 0.8142], ["Lu", 0.3382, 0.9992, 0.6871], ["O", 0.1824, 0.8379, 0.9613], ["O", 0.0627, 0.5435, 0.7189], ["Lu", 0.9489, 0.8123, 0.8108], ["Lu", 0.7538, 0.5437, 0.8766], ["Zr", 0.1469, 0.9521, 0.7495], ["O", 0.3223, 0.1689, 0.963], ["O", 0.982, 0.2026, 0.8276], ["Lu", 0.6416, 0.4558, 0.6831], ["O", 0.3481, 0.5979, 0.7817], ["O", 0.0341, 0.4552, 0.7809], ["O", 0.9324, 0.818, 0.7285], ["O", 0.664, 0.8554, 0.6565], ["Lu", 0.8823, 0.3737, 0.7427], ["Lu", 0.4907, 0.2028, 0.9348], ["Lu", 0.8357, 0.9609, 0.7483], ["O", 0.5043, 0.5033, 0.962], ["Lu", 0.6984, 0.875, 0.8695], ["O", 0.017, 0.9864, 0.777], ["Lu", 0.0082, 0.8344, 0.937], ["Zr", 0.1548, 0.3579, 0.8105], ["O", 0.7704, 0.0873, 0.889], ["O", 0.5338, 0.0952, 0.7158], ["O", 0.5226, 0.4618, 0.7737], ["O", 0.6576, 0.3089, 0.6567], ["O", 0.1713, 0.3534, 0.6552], ["O", 0.7057, 0.2946, 0.776]]}, "structure_after_r2scan": {"lattice_angstrom": [[9.228, 5.328, 0.0], [-9.228, 5.328, 0.0], [0.0, 0.0, 44.164]], "sites_fractional": [["Si", 0.0011, 0.5012, 0.6213], ["Si", 0.1637, 0.8316, 0.6215], ["Si", 0.9961, 0.9971, 0.6216], ["Si", 0.1664, 0.3362, 0.6179], ["Si", 0.3339, 0.6661, 0.6201], ["Si", 0.3339, 0.1679, 0.6203], ["Si", 0.5001, 0.5016, 0.6195], ["Si", 0.6674, 0.8376, 0.6201], ["Si", 0.4996, 0.9971, 0.6202], ["Si", 0.6653, 0.3249, 0.6202], ["Si", 0.8297, 0.6618, 0.6218], ["Si", 0.8367, 0.1681, 0.6213], ["C", 0.1673, 0.6675, 0.6068], ["C", 0.332, 0.9992, 0.6071], ["C", 0.1656, 0.1661, 0.6067], ["C", 0.3344, 0.5012, 0.6053], ["C", 0.4983, 0.8316, 0.6058], ["C", 0.5007, 0.3335, 0.6064], ["C", 0.6678, 0.6686, 0.6068], ["C", 0.8345, 0.0012, 0.6062], ["C", 0.667, 0.162, 0.6059], ["C", 0.8324, 0.4972, 0.6072], ["C", 0.9968, 0.83, 0.6075], ["C", 0.9994, 0.3353, 0.606], ["Si", 0.1668, 0.6669, 0.5638], ["Si", 0.333, 0.9996, 0.5639], ["Si", 0.1662, 0.1662, 0.5636], ["Si", 0.3338, 0.5006, 0.563], ["Si", 0.4995, 0.8329, 0.5634], ["Si", 0.5, 0.3333, 0.5636], ["Si", 0.6675, 0.6674, 0.5638], ["Si", 0.8336, 0.0003, 0.5637], ["Si", 0.6669, 0.1655, 0.5635], ["Si", 0.8334, 0.4996, 0.564], ["Si", 0.9989, 0.8324, 0.5642], ["Si", 0.9992, 0.3336, 0.5634], ["C", 0.1667, 0.5, 0.5494], ["C", 0.3333, 0.8333, 0.5494], ["C", 0.1667, 1.0, 0.5494], ["C", 0.3333, 0.3333, 0.5494], ["C", 0.5, 0.6667, 0.5494], ["C", 0.5, 0.1667, 0.5494], ["C", 0.6667, 0.5, 0.5494], ["C", 0.8333, 0.8333, 0.5494], ["C", 0.6667, 1.0, 0.5494], ["C", 0.8333, 0.3333, 0.5494], ["C", 0.0, 0.6667, 0.5494], ["C", 0.0, 0.1667, 0.5494], ["Si", 0.1667, 0.5, 0.5065], ["Si", 0.3333, 0.8333, 0.5065], ["Si", 0.1667, 1.0, 0.5065], ["Si", 0.3333, 0.3333, 0.5065], ["Si", 0.5, 0.6667, 0.5065], ["Si", 0.5, 0.1667, 0.5065], ["Si", 0.6667, 0.5, 0.5065], ["Si", 0.8333, 0.8333, 0.5065], ["Si", 0.6667, 1.0, 0.5065], ["Si", 0.8333, 0.3333, 0.5065], ["Si", 0.0, 0.6667, 0.5065], ["Si", 0.0, 0.1667, 0.5065], ["C", 0.1667, 0.6667, 0.4922], ["C", 0.3333, 0.0, 0.4922], ["C", 0.1667, 0.1667, 0.4922], ["C", 0.3333, 0.5, 0.4922], ["C", 0.5, 0.8333, 0.4922], ["C", 0.5, 0.3333, 0.4922], ["C", 0.6667, 0.6667, 0.4922], ["C", 0.8333, 0.0, 0.4922], ["C", 0.6667, 0.1667, 0.4922], ["C", 0.8333, 0.5, 0.4922], ["C", 0.0, 0.8333, 0.4922], ["C", 0.0, 0.3333, 0.4922], ["Si", 0.1667, 0.6667, 0.4495], ["Si", 0.3333, 0.0, 0.4495], ["Si", 0.1667, 0.1667, 0.4495], ["Si", 0.3333, 0.5, 0.4495], ["Si", 0.5, 0.8333, 0.4495], ["Si", 0.5, 0.3333, 0.4495], ["Si", 0.6667, 0.6667, 0.4495], ["Si", 0.8333, 0.0, 0.4495], ["Si", 0.6667, 0.1667, 0.4495], ["Si", 0.8333, 0.5, 0.4495], ["Si", 0.0, 0.8333, 0.4495], ["Si", 0.0, 0.3333, 0.4495], ["C", 1.0, 0.5, 0.4353], ["C", 0.1667, 0.8333, 0.4353], ["C", 0.0, 0.0, 0.4353], ["C", 0.1667, 0.3333, 0.4353], ["C", 0.3333, 0.6667, 0.4353], ["C", 0.3333, 0.1667, 0.4353], ["C", 0.5, 0.5, 0.4353], ["C", 0.6667, 0.8333, 0.4353], ["C", 0.5, 1.0, 0.4353], ["C", 0.6667, 0.3333, 0.4353], ["C", 0.8333, 0.6667, 0.4353], ["C", 0.8333, 0.1667, 0.4353], ["Si", 1.0, 0.5, 0.3925], ["Si", 0.1667, 0.8333, 0.3925], ["Si", 0.0, 0.0, 0.3925], ["Si", 0.1667, 0.3333, 0.3925], ["Si", 0.3333, 0.6667, 0.3925], ["Si", 0.3333, 0.1667, 0.3925], ["Si", 0.5, 0.5, 0.3925], ["Si", 0.6667, 0.8333, 0.3925], ["Si", 0.5, 1.0, 0.3925], ["Si", 0.6667, 0.3333, 0.3925], ["Si", 0.8333, 0.6667, 0.3925], ["Si", 0.8333, 0.1667, 0.3925], ["C", 0.1667, 0.6667, 0.3782], ["C", 0.3333, 0.0, 0.3782], ["C", 0.1667, 0.1667, 0.3782], ["C", 0.3333, 0.5, 0.3782], ["C", 0.5, 0.8333, 0.3782], ["C", 0.5, 0.3333, 0.3782], ["C", 0.6667, 0.6667, 0.3782], ["C", 0.8333, 0.0, 0.3782], ["C", 0.6667, 0.1667, 0.3782], ["C", 0.8333, 0.5, 0.3782], ["C", 0.0, 0.8333, 0.3782], ["C", 0.0, 0.3333, 0.3782], ["H", 0.1667, 0.6667, 0.354], ["H", 0.3333, 0.0, 0.354], ["H", 0.1667, 0.1667, 0.354], ["H", 0.3333, 0.5, 0.354], ["H", 0.5, 0.8333, 0.354], ["H", 0.5, 0.3333, 0.354], ["H", 0.6667, 0.6667, 0.354], ["H", 0.8333, 0.0, 0.354], ["H", 0.6667, 0.1667, 0.354], ["H", 0.8333, 0.5, 0.354], ["H", 0.0, 0.8333, 0.354], ["H", 0.0, 0.3333, 0.354], ["Si", 0.0069, 0.5032, 0.0023], ["Si", 0.1725, 0.8354, 0.9992], ["Si", 0.9969, 0.9994, 0.999], ["Si", 0.162, 0.3298, 0.9997], ["Si", 0.3365, 0.668, 0.9999], ["Si", 0.3299, 0.167, 0.9995], ["Si", 0.5007, 0.4983, 0.9994], ["Si", 0.6666, 0.8324, 0.9986], ["Si", 0.5008, 0.0054, 0.0001], ["Si", 0.6646, 0.3314, 0.0028], ["Si", 0.8326, 0.6614, 0.9995], ["Si", 0.8294, 0.1701, 0.0004], ["C", 0.1722, 0.6707, 0.0147], ["C", 0.3331, 0.0016, 0.0143], ["C", 0.163, 0.1651, 0.0137], ["C", 0.3321, 0.4983, 0.0129], ["C", 0.5014, 0.8355, 0.0131], ["C", 0.4977, 0.3331, 0.0147], ["C", 0.6676, 0.6663, 0.0135], ["C", 0.8315, 0.0004, 0.0131], ["C", 0.6649, 0.1661, 0.0158], ["C", 0.8356, 0.499, 0.0148], ["C", 0.0009, 0.8328, 0.0124], ["C", 1.0, 0.3333, 0.015], ["Si", 0.1683, 0.6679, 0.0572], ["Si", 0.3332, 0.0002, 0.0568], ["Si", 0.1657, 0.1662, 0.0567], ["Si", 0.3328, 0.4994, 0.0565], ["Si", 0.5003, 0.8338, 0.0565], ["Si", 0.4991, 0.3332, 0.0571], ["Si", 0.6669, 0.6666, 0.0565], ["Si", 0.8328, 0.9998, 0.0564], ["Si", 0.6661, 0.1661, 0.0576], ["Si", 0.8337, 0.4999, 0.0574], ["Si", 0.0003, 0.8335, 0.0563], ["Si", 0.9999, 0.333, 0.0573], ["C", 0.1667, 0.5, 0.0711], ["C", 0.3333, 0.8333, 0.0711], ["C", 0.1667, 1.0, 0.0711], ["C", 0.3333, 0.3333, 0.0711], ["C", 0.5, 0.6667, 0.0711], ["C", 0.5, 0.1667, 0.0711], ["C", 0.6667, 0.5, 0.0711], ["C", 0.8333, 0.8333, 0.0711], ["C", 0.6667, 1.0, 0.0711], ["C", 0.8333, 0.3333, 0.0711], ["C", 0.0, 0.6667, 0.0711], ["C", 0.0, 0.1667, 0.0711], ["Si", 0.1667, 0.5, 0.114], ["Si", 0.3333, 0.8333, 0.114], ["Si", 0.1667, 1.0, 0.114], ["Si", 0.3333, 0.3333, 0.114], ["Si", 0.5, 0.6667, 0.114], ["Si", 0.5, 0.1667, 0.114], ["Si", 0.6667, 0.5, 0.114], ["Si", 0.8333, 0.8333, 0.114], ["Si", 0.6667, 1.0, 0.114], ["Si", 0.8333, 0.3333, 0.114], ["Si", 0.0, 0.6667, 0.114], ["Si", 0.0, 0.1667, 0.114], ["C", 0.1667, 0.6667, 0.1283], ["C", 0.3333, 0.0, 0.1283], ["C", 0.1667, 0.1667, 0.1283], ["C", 0.3333, 0.5, 0.1283], ["C", 0.5, 0.8333, 0.1283], ["C", 0.5, 0.3333, 0.1283], ["C", 0.6667, 0.6667, 0.1283], ["C", 0.8333, 0.0, 0.1283], ["C", 0.6667, 0.1667, 0.1283], ["C", 0.8333, 0.5, 0.1283], ["C", 0.0, 0.8333, 0.1283], ["C", 0.0, 0.3333, 0.1283], ["Si", 0.1667, 0.6667, 0.171], ["Si", 0.3333, 0.0, 0.171], ["Si", 0.1667, 0.1667, 0.171], ["Si", 0.3333, 0.5, 0.171], ["Si", 0.5, 0.8333, 0.171], ["Si", 0.5, 0.3333, 0.171], ["Si", 0.6667, 0.6667, 0.171], ["Si", 0.8333, 0.0, 0.171], ["Si", 0.6667, 0.1667, 0.171], ["Si", 0.8333, 0.5, 0.171], ["Si", 0.0, 0.8333, 0.171], ["Si", 0.0, 0.3333, 0.171], ["C", 1.0, 0.5, 0.1852], ["C", 0.1667, 0.8333, 0.1852], ["C", 0.0, 0.0, 0.1852], ["C", 0.1667, 0.3333, 0.1852], ["C", 0.3333, 0.6667, 0.1852], ["C", 0.3333, 0.1667, 0.1852], ["C", 0.5, 0.5, 0.1852], ["C", 0.6667, 0.8333, 0.1852], ["C", 0.5, 1.0, 0.1852], ["C", 0.6667, 0.3333, 0.1852], ["C", 0.8333, 0.6667, 0.1852], ["C", 0.8333, 0.1667, 0.1852], ["Si", 1.0, 0.5, 0.228], ["Si", 0.1667, 0.8333, 0.228], ["Si", 0.0, 0.0, 0.228], ["Si", 0.1667, 0.3333, 0.228], ["Si", 0.3333, 0.6667, 0.228], ["Si", 0.3333, 0.1667, 0.228], ["Si", 0.5, 0.5, 0.228], ["Si", 0.6667, 0.8333, 0.228], ["Si", 0.5, 1.0, 0.228], ["Si", 0.6667, 0.3333, 0.228], ["Si", 0.8333, 0.6667, 0.228], ["Si", 0.8333, 0.1667, 0.228], ["C", 0.1667, 0.6667, 0.2423], ["C", 0.3333, 0.0, 0.2423], ["C", 0.1667, 0.1667, 0.2423], ["C", 0.3333, 0.5, 0.2423], ["C", 0.5, 0.8333, 0.2423], ["C", 0.5, 0.3333, 0.2423], ["C", 0.6667, 0.6667, 0.2423], ["C", 0.8333, 0.0, 0.2423], ["C", 0.6667, 0.1667, 0.2423], ["C", 0.8333, 0.5, 0.2423], ["C", 0.0, 0.8333, 0.2423], ["C", 0.0, 0.3333, 0.2423], ["H", 0.1667, 0.6667, 0.2666], ["H", 0.3333, 0.0, 0.2666], ["H", 0.1667, 0.1667, 0.2666], ["H", 0.3333, 0.5, 0.2666], ["H", 0.5, 0.8333, 0.2666], ["H", 0.5, 0.3333, 0.2666], ["H", 0.6667, 0.6667, 0.2666], ["H", 0.8333, 0.0, 0.2666], ["H", 0.6667, 0.1667, 0.2666], ["H", 0.8333, 0.5, 0.2666], ["H", 0.0, 0.8333, 0.2666], ["H", 0.0, 0.3333, 0.2666], ["O", 0.8182, 0.6402, 0.6597], ["O", 0.308, 0.7745, 0.844], ["O", 0.3347, 0.6556, 0.6582], ["Lu", 0.8625, 0.4295, 0.811], ["Zr", 0.5528, 0.6567, 0.9311], ["O", 0.3619, 0.0748, 0.7712], ["O", 0.6617, 0.8594, 0.716], ["O", 0.9803, 0.3727, 0.9148], ["O", 0.3412, 0.6675, 0.9615], ["O", 0.1553, 0.9168, 0.8347], ["O", 0.604, 0.9394, 0.8317], ["O", 0.6936, 0.6869, 0.8981], ["O", 0.5091, 0.7935, 0.9014], ["Lu", 0.381, 0.2538, 0.7989], ["O", 0.1799, 0.345, 0.7136], ["O", 0.143, 0.324, 0.9617], ["O", 0.3392, 0.6218, 0.7197], ["O", 0.2317, 0.2529, 0.8312], ["Lu", 0.3816, 0.8621, 0.9298], ["Lu", 0.1043, 0.0616, 0.8616], ["O", 0.4539, 0.1234, 0.8281], ["Zr", 0.1727, 0.499, 0.6858], ["Zr", 0.562, 0.0874, 0.7579], ["O", 0.8451, 0.1732, 0.6581], ["O", 0.7664, 0.3324, 0.8542], ["Lu", 0.9489, 0.1453, 0.9337], ["O", 0.0522, 0.18, 0.8909], ["O", 0.2294, 0.0896, 0.7158], ["Lu", 0.1114, 0.7514, 0.872], ["Zr", 0.3523, 0.4556, 0.7457], ["O", 0.2206, 0.2893, 0.773], ["Lu", 0.1563, 0.1751, 0.6816], ["Lu", 0.9476, 0.2854, 0.8691], ["Lu", 0.5225, 0.6847, 0.6877], ["O", 0.3458, 0.511, 0.9089], ["O", 0.5322, 0.5215, 0.7171], ["O", 0.8907, 0.8981, 0.8462], ["O", 0.1494, 0.7996, 0.7821], ["O", 0.998, 1.0, 0.6584], ["O", 0.1159, 0.9258, 0.8963], ["O", 0.1586, 0.8292, 0.659], ["Zr", 0.3443, 0.6283, 0.8712], ["O", 0.202, 0.8236, 0.7205], ["O", 0.4993, 0.0204, 0.9631], ["Lu", 0.9911, 0.6853, 0.6936], ["O", 0.6949, 0.7809, 0.7792], ["O", 0.8386, 0.6466, 0.9624], ["O", 0.0174, 0.5144, 0.6588], ["Lu", 0.6814, 0.0361, 0.687], ["O", 0.6619, 0.3281, 0.9662], ["Lu", 0.5951, 0.1135, 0.8636], ["Zr", 0.5283, 0.763, 0.8034], ["O", 0.5045, 0.5105, 0.6567], ["O", 0.1653, 0.4717, 0.8501], ["O", 0.6524, 0.3695, 0.9069], ["Zr", 0.1745, 0.4957, 0.9348], ["O", 0.4466, 0.0418, 0.9007], ["O", 0.9322, 0.6233, 0.8427], ["O", 0.2162, 0.6708, 0.9034], ["O", 0.3301, 0.167, 0.658], ["O", 0.9871, 0.9957, 0.961], ["Lu", 0.2107, 0.6675, 0.7543], ["O", 0.6592, 0.8202, 0.9611], ["O", 0.0307, 0.5163, 0.9653], ["O", 0.7874, 0.491, 0.7193], ["O", 0.514, 0.6607, 0.8434], ["O", 0.933, 0.6318, 0.9055], ["O", 0.4963, 0.9894, 0.6576], ["Lu", 0.8407, 0.4528, 0.9378], ["O", 0.8248, 0.1831, 0.964], ["O", 0.8313, 0.5872, 0.7876], ["O", 0.7879, 0.1321, 0.7373], ["Lu", 0.7122, 0.5943, 0.7521], ["O", 0.4512, 0.8799, 0.7779], ["Zr", 0.3223, 0.9218, 0.8129], ["Lu", 0.3344, 0.9963, 0.6864], ["O", 0.1828, 0.8346, 0.9614], ["O", 0.0568, 0.5388, 0.7175], ["Lu", 0.9478, 0.7954, 0.8102], ["Lu", 0.7554, 0.5379, 0.8763], ["Zr", 0.1412, 0.943, 0.7487], ["O", 0.324, 0.1693, 0.9631], ["O", 0.9457, 0.2579, 0.8199], ["Lu", 0.6401, 0.452, 0.6824], ["O", 0.3349, 0.5821, 0.7829], ["O", 0.0372, 0.4638, 0.7776], ["O", 0.9256, 0.8068, 0.7285], ["O", 0.6606, 0.8505, 0.6567], ["Lu", 0.8777, 0.3649, 0.7412], ["Lu", 0.4926, 0.2014, 0.9354], ["Lu", 0.8307, 0.9476, 0.7475], ["O", 0.5057, 0.5032, 0.9622], ["Lu", 0.7016, 0.8703, 0.8684], ["O", 0.0113, 0.9732, 0.7772], ["Lu", 0.0087, 0.8272, 0.937], ["Zr", 0.1479, 0.368, 0.8081], ["O", 0.7637, 0.0819, 0.8859], ["O", 0.5292, 0.0875, 0.7151], ["O", 0.5074, 0.445, 0.7741], ["O", 0.6555, 0.3046, 0.6566], ["O", 0.1699, 0.3502, 0.655], ["O", 0.7017, 0.28, 0.7754]]}, "definitions": "The barrier for holes is the channel's valence edge less the insulator's, and that for electrons is the insulator's conduction edge less the channel's. By our own rule, the glass's valence edge passes over one filled level for every 20 anions, which in oxides usually puts it 0.2 to 0.7 eV under the highest, and with nitrogen can put it further. Its conduction edge passes over up to as many empty levels that are spread over fewer than ten atoms.", "run_times": ["r²SCAN and HSE06 on the channel's crystal (8 atoms): 8 s on 16 vCPUs (Intel Xeon).", "melt, quench and vibrations of the glass with PET-MAD, 6 runs (98 atoms): 1,719 to 1,880 s each on 4 vCPUs (AMD EPYC).", "r²SCAN relaxation of the glass in the DFT code, 6 runs (98 atoms): 248 to 1,108 s each on 16 vCPUs (AMD EPYC, Intel Xeon).", "levels of the glass in the DFT code, once with HSE06 and twice with dielectric-dependent PBE0, 6 runs (98 atoms): 368 to 1,515 s each on 16 vCPUs (AMD EPYC, Intel Xeon).", "melt and quench of the insulator on the channel with PET-MAD, 10 runs (270 atoms): 746 to 1,588 s each on 16 vCPUs (AMD EPYC, Intel Xeon).", "r²SCAN relaxation of the stack in the DFT code, 10 runs (366 atoms): 353 to 1,297 s each on 16 vCPUs (Intel Xeon)."]}